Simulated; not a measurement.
{"formula": "C19H14NOPS", "space_group": "P-1", "property": "electric field gradients and quadrupole couplings", "method": {"name": "r²SCAN+rVV10", "program": "dft", "known_error": "In our tests on 74 crystals, 83 quadrupole couplings of various elements lay typically 10% from the measured ones, and within 25% four times in five, though small ones can be far off."}, "notes": ["The gradients are for atoms at rest. Vzz is the tensor's principal value of largest size. A coupling is the size of eQVzz/h, for the isotope's tabulated quadrupole moment Q (Stone, IAEA, INDC(NDS)-0833, 2021). A site's number counts its element's sites in the structure's order.", "Our tests had no ²H, and no ¹⁴N in a molecule. Where water or a CH₃, NH₃ or NH₄ group turns, a measured coupling is an average, and can be far smaller.", "The remaining notes are on the crystal's structure and ground state.", "In a crystal of molecules, the gap in r²SCAN+rVV10 was typically 35 to 45% narrower than by G₀W₀ in our tests."], "values": {"sites": {"C1": {"Vzz_1e21_V_per_m2": 3.75, "asymmetry": 0.08}, "C2": {"Vzz_1e21_V_per_m2": 3.31, "asymmetry": 0.1}, "C3": {"Vzz_1e21_V_per_m2": 3.02, "asymmetry": 0.12}, "C4": {"Vzz_1e21_V_per_m2": 3.07, "asymmetry": 0.09}, "C5": {"Vzz_1e21_V_per_m2": 3.04, "asymmetry": 0.1}, "C6": {"Vzz_1e21_V_per_m2": 3.22, "asymmetry": 0.02}, "C7": {"Vzz_1e21_V_per_m2": 3.27, "asymmetry": 0.12}, "C8": {"Vzz_1e21_V_per_m2": 2.42, "asymmetry": 0.35}, "C9": {"Vzz_1e21_V_per_m2": 3.04, "asymmetry": 0.03}, "C10": {"Vzz_1e21_V_per_m2": -2.5, "asymmetry": 0.01}, "C11": {"Vzz_1e21_V_per_m2": 2.98, "asymmetry": 0.14}, "C12": {"Vzz_1e21_V_per_m2": 2.18, "asymmetry": 0.44}, "C13": {"Vzz_1e21_V_per_m2": 3.54, "asymmetry": 0.21}, "C14": {"Vzz_1e21_V_per_m2": 3.24, "asymmetry": 0.12}, "C15": {"Vzz_1e21_V_per_m2": -2.4, "asymmetry": 0.15}, "C16": {"Vzz_1e21_V_per_m2": 3.13, "asymmetry": 0.1}, "C17": {"Vzz_1e21_V_per_m2": -2.24, "asymmetry": 0.42}, "C18": {"Vzz_1e21_V_per_m2": 2.06, "asymmetry": 0.56}, "C19": {"Vzz_1e21_V_per_m2": 2.77, "asymmetry": 0.28}, "H1": {"Vzz_1e21_V_per_m2": 2.82, "asymmetry": 0.07, "isotope": "2H", "quadrupole_coupling_size_MHz": 0.195, "highest_NQR_line_MHz": 0.15}, "H2": {"Vzz_1e21_V_per_m2": 2.86, "asymmetry": 0.05, "isotope": "2H", "quadrupole_coupling_size_MHz": 0.198, "highest_NQR_line_MHz": 0.151}, "H3": {"Vzz_1e21_V_per_m2": 2.88, "asymmetry": 0.05, "isotope": "2H", "quadrupole_coupling_size_MHz": 0.199, "highest_NQR_line_MHz": 0.152}, "H4": {"Vzz_1e21_V_per_m2": 2.86, "asymmetry": 0.05, "isotope": "2H", "quadrupole_coupling_size_MHz": 0.198, "highest_NQR_line_MHz": 0.151}, "H5": {"Vzz_1e21_V_per_m2": 2.86, "asymmetry": 0.06, "isotope": "2H", "quadrupole_coupling_size_MHz": 0.198, "highest_NQR_line_MHz": 0.151}, "H6": {"Vzz_1e21_V_per_m2": 2.92, "asymmetry": 0.07, "isotope": "2H", "quadrupole_coupling_size_MHz": 0.202, "highest_NQR_line_MHz": 0.155}, "H7": {"Vzz_1e21_V_per_m2": 2.85, "asymmetry": 0.06, "isotope": "2H", "quadrupole_coupling_size_MHz": 0.197, "highest_NQR_line_MHz": 0.151}, "H8": {"Vzz_1e21_V_per_m2": 2.86, "asymmetry": 0.07, "isotope": "2H", "quadrupole_coupling_size_MHz": 0.197, "highest_NQR_line_MHz": 0.151}, "H9": {"Vzz_1e21_V_per_m2": 2.85, "asymmetry": 0.05, "isotope": "2H", "quadrupole_coupling_size_MHz": 0.197, "highest_NQR_line_MHz": 0.15}, "H10": {"Vzz_1e21_V_per_m2": 2.84, "asymmetry": 0.07, "isotope": "2H", "quadrupole_coupling_size_MHz": 0.196, "highest_NQR_line_MHz": 0.151}, "H11": {"Vzz_1e21_V_per_m2": 2.77, "asymmetry": 0.05, "isotope": "2H", "quadrupole_coupling_size_MHz": 0.192, "highest_NQR_line_MHz": 0.146}, "H12": {"Vzz_1e21_V_per_m2": 2.77, "asymmetry": 0.07, "isotope": "2H", "quadrupole_coupling_size_MHz": 0.191, "highest_NQR_line_MHz": 0.147}, "H13": {"Vzz_1e21_V_per_m2": 2.85, "asymmetry": 0.06, "isotope": "2H", "quadrupole_coupling_size_MHz": 0.197, "highest_NQR_line_MHz": 0.15}, "H14": {"Vzz_1e21_V_per_m2": 2.88, "asymmetry": 0.06, "isotope": "2H", "quadrupole_coupling_size_MHz": 0.199, "highest_NQR_line_MHz": 0.152}, "P": {"Vzz_1e21_V_per_m2": 2.86, "asymmetry": 0.61}, "O": {"Vzz_1e21_V_per_m2": 8.14, "asymmetry": 0.12, "isotope": "17O", "quadrupole_coupling_size_MHz": 5.04, "highest_NQR_line_MHz": 1.51}, "N": {"Vzz_1e21_V_per_m2": -8.35, "asymmetry": 0.16, "Vzz_axis": "at 54° to its shortest bond (to C)", "isotope": "14N", "quadrupole_coupling_size_MHz": 4.13, "highest_NQR_line_MHz": 3.26}, "S": {"Vzz_1e21_V_per_m2": 15.9, "asymmetry": 0.64, "isotope": "33S", "quadrupole_coupling_size_MHz": 26.7, "highest_NQR_line_MHz": 14.2}}}, "structure": {"cell": {"a": 8.192, "b": 10.285, "c": 10.414, "alpha": 110.66, "beta": 89.01, "gamma": 105.67}, "sites": [["C", "2i", 0.0406, 0.0657, 0.2577], ["C", "2i", 0.1255, 0.6774, 0.3045], ["C", "2i", 0.1255, 0.565, 0.3493], ["C", "2i", 0.1248, -0.0072, 0.151], ["C", "2i", 0.1333, 0.1815, 0.3715], ["C", "2i", 0.2076, 0.8203, 0.3871], ["C", "2i", 0.2061, 0.5945, 0.477], ["C", "2i", 0.2515, 0.388, 0.9909], ["C", "2i", 0.302, 0.2625, 0.9532], ["C", "2i", 0.2873, 0.4698, 0.9066], ["C", "2i", 0.2877, 0.8501, 0.5146], ["C", "2i", 0.2862, 0.7372, 0.5607], ["C", "2i", 0.3015, 0.0351, 0.1576], ["C", "2i", 0.3098, 0.2253, 0.3787], ["C", "2i", 0.3445, 0.6288, 0.7752], ["C", "2i", 0.3877, 0.2191, 0.8345], ["C", "2i", 0.3719, 0.4257, 0.7857], ["C", "2i", 0.3937, 0.1515, 0.2714], ["C", "2i", 0.4227, 0.299, 0.7501], ["H", "2i", 0.0971, 0.9659, 0.7493], ["H", "2i", 0.0609, 0.6549, 0.2057], ["H", "2i", 0.0534, 0.9038, 0.0616], ["H", "2i", 0.0614, 0.4537, 0.2859], ["H", "2i", 0.0672, 0.2374, 0.4548], ["H", "2i", 0.1885, 0.4224, 0.0841], ["H", "2i", 0.2074, 0.9079, 0.3524], ["H", "2i", 0.2058, 0.5066, 0.5114], ["H", "2i", 0.2764, 0.1966, 0.0167], ["H", "2i", 0.3491, 0.9616, 0.5797], ["H", "2i", 0.3668, 0.9803, 0.0731], ["H", "2i", 0.3814, 0.3174, 0.4661], ["H", "2i", 0.4265, 0.1211, 0.8114], ["H", "2i", 0.4903, 0.2675, 0.659], ["P", "2i", 0.3802, 0.7897, 0.7328], ["O", "2i", 0.3111, 0.8972, 0.8387], ["N", "2i", 0.4022, 0.5184, 0.7144], ["S", "2i", 0.247, 0.6319, 0.9269]], "relaxed_in": "r²SCAN+rVV10", "starting_structure": "a measured one from the Crystallography Open Database"}, "ground_state": {"method": "r²SCAN+rVV10", "program": "dft", "energy_above_hull_meV_per_atom": 207, "magnetic_order": "none"}, "notes_on_the_results": {"notes": ["By Löwdin's projections, N's p orbital along the axis of Vzz holds 1.58 electrons, and the two across it 1.15 each on average. These counts move charge from anions to cations, so they compare only between sites with like neighbours, and to about 0.03 electron. In our tests such counts followed large changes of a gradient, but not always those of about 10%.", "The remaining notes are on the crystal's structure and ground state.", "Its volume ends 6% smaller than in the measured structure from which it began. The calculation leaves out thermal and zero-point expansion."]}, "run_times": {"this_property": ["r²SCAN+rVV10 single point with electric field gradients (74 atoms, 60 k-points): 22 s on 16 vCPUs (AMD EPYC).", "r²SCAN+rVV10 single point (74 atoms, 60 k-points): 36 s on 16 vCPUs (AMD EPYC).", "Together these used 15 vCPU-minutes."]}}